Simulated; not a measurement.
{"formula": "Sn3PoSe8", "space_group": "R-3m", "property": "orbital make-up of the electronic states", "method": {"name": "r²SCAN+rVV10, with Löwdin's projections of the states", "program": "our DFT code", "known_error": "In our tests on 61 crystals, our DFT code and VASP agreed within 0.05 eV on a centre and 1 point on a share nine times in ten, but another choice of orbitals often changes a share by 10 to 60% of itself, and typically moves a centre by 0.1 eV, or by 0.3 for an early metal's d and 0.7 for a metal's p."}, "notes": ["Our DFT code projects the states on free atoms' orbitals, made orthogonal by Löwdin's method, and our own script averages over energy, so counts and shares are approximate.", "A shell's centre is the mean energy of the middle 80% of its filled states, over all its element's atoms, and its marks are the means around their 10% and 90% points. Its count includes its share of the bonds, so a formally empty shell has one too.", "Energies are from the valence-band top, and states are counted down to −17 eV. A shell may have gaps between its marks, so its centre is a mean and needn't be a level. Weight in a distant band can pull a mark far out, and the centre too.", "The shares of the highest filled and the lowest empty state are means over any states that are degenerate with them. Those within 0.3 eV can differ, since a flatter band nearby can outweigh that state.", "The rest of the states lies in shells that aren't named, such as most elements' outer s, or in no orbital, as between the atoms.", "These states are calculated without spin–orbit coupling, which would split Po 6p, Se 4p and Sn 5p.", "The remaining notes are on the crystal's structure and ground state.", "Nearly all the compounds of Po from which the hull is built are copies of like elements' compounds, so a missing competing phase is likelier than usual.", "Without spin–orbit coupling, the gap in r²SCAN+rVV10 of a compound of Pb, Bi or Po can be far wider than the real one, as it is in PbTe and Bi₂Te₃."], "structure": {"cell": {"a": 7.766, "c": 18.949}, "sites": [["Sn", "9d", 0.5, 0, 0.5], ["Po", "3b", 0, 0, 0.5], ["Se", "6c", 0, 0, 0.2488], ["Se", "18h", 0.1591, 0.8409, 0.0814]], "relaxed_in": "r²SCAN+rVV10", "starting_structure": "a guess, made by putting other elements into another crystal's structure, with its cell estimated from like compounds, by learned potentials and a fit to DFT's volumes"}, "values": {"filled_shells": {"Sn 5s": {"electrons_per_atom": 1.3, "centre_eV": -7.59, "lower_mark_eV": -13.2, "upper_mark_eV": -5.8}, "Sn 5p": {"electrons_per_atom": 2.1, "centre_eV": null, "lower_mark_eV": null, "upper_mark_eV": -1.9}, "Po 6p": {"electrons_per_atom": 3.0, "centre_eV": null, "lower_mark_eV": null, "upper_mark_eV": -2.2}, "Se 4p": {"electrons_per_atom": 4.4, "centre_eV": -2.14, "lower_mark_eV": -5.3, "upper_mark_eV": -0.5}}, "shares_within_0.3_eV_of_the_valence_band_top_percent": {"Se 4p": 89, "Sn 5p": 1, "the rest": 10}, "shares_within_0.3_eV_of_the_conduction_band_bottom_percent": {"Se 4p": 57, "Sn 5s": 36, "Sn 5p": 1, "the rest": 6}, "shares_of_the_highest_filled_state_percent": {"Se 4p": 89, "the rest": 10}, "shares_of_the_lowest_empty_state_percent": {"Se 4p": 57, "Sn 5s": 37, "the rest": 6}}, "ground_state": {"method": "r²SCAN+rVV10", "program": "our DFT code", "energy_above_hull_meV_per_atom": 12, "magnetic_order": "none"}, "notes_on_the_results": {"notes": ["Part of Sn 5p lies far down, among the s bands, which pull its lower mark down to −13.0 eV, and can pull its centre too, which comes out at −5.21 eV, so neither is given as a value.", "Part of Po 6p lies far down, among the s bands, which pull its lower mark down to −10.1 eV, and can pull its centre too, which comes out at −4.40 eV, so neither is given as a value.", "The remaining notes are on the crystal's structure and ground state.", "The crystal's relaxation began in space group C2/m with 12 atoms in the primitive cell, and ended within 0.03 Å of the higher symmetry of space group R-3m."]}, "run_times": {"this_property": ["Our DFT code, r²SCAN+rVV10 single point with density of states (12 atoms, 5×5×5 k-mesh, 9×9×9 k-mesh for the density of states): 76 s on 16 vCPUs (Intel Xeon)."]}}